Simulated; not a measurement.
{"formula": "NaScCr2O8·2H2O", "space_group": "C2/c", "property": "orbital make-up of the electronic states", "method": {"name": "r²SCAN, with Löwdin's projections of the states", "program": "our DFT code", "known_error": "In our tests on 61 crystals, our DFT code and VASP agreed within 0.05 eV on a centre and 1 point on a share nine times in ten, but another choice of orbitals often changes a share by 10 to 60% of itself, and typically moves a centre by 0.1 eV, or by 0.3 for an early metal's d and 0.7 for a metal's p."}, "notes": ["Our DFT code projects the states on free atoms' orbitals, made orthogonal by Löwdin's method, and our own script averages over energy, so counts and shares are approximate.", "A shell's centre is the mean energy of the middle 80% of its filled states, over all its element's atoms, and its marks are the means around their 10% and 90% points. Its count includes its share of the bonds, so a formally empty shell has one too.", "What a shell has below the lowest energy that is counted, as in the 2s bands of N, O and F, is left out, so its count can be short.", "Energies are from the valence-band top, and states are counted down to −12 eV. A shell may have gaps between its marks, so its centre is a mean and needn't be a level. Weight in a distant band can pull a mark far out, and the centre too.", "The shares of the highest filled and the lowest empty state are means over any states that are degenerate with them. Those within 0.3 eV can differ, since a flatter band nearby can outweigh that state.", "The rest of the states lies in shells that aren't named, such as most elements' outer s, or in no orbital, as between the atoms. Most metals' empty p shells aren't projected on, so their neighbours' counts and shares take in part of that weight.", "The d shell of Sc is wide enough to take in part of the neighbours' states, so its weight in the filled states can be too high.", "The remaining notes are on the crystal's structure and ground state.", "In a chromate or an alkali metal's vanadate, the gap in r²SCAN can be too wide, as four were by 15 to 23% in our tests."], "values": {"filled_shells": {"Sc 3d": {"electrons_per_atom": 1.1, "centre_eV": -2.84, "lower_mark_eV": -4.6, "upper_mark_eV": -0.7}, "Cr 3d": {"electrons_per_atom": 3.9, "centre_eV": -3.45, "lower_mark_eV": -4.0, "upper_mark_eV": -2.7}, "O 2p": {"electrons_per_atom": 4.8, "centre_eV": -2.12, "lower_mark_eV": -4.9, "upper_mark_eV": -0.3}, "H 1s": {"electrons_per_atom": 0.3, "centre_eV": -6.89, "lower_mark_eV": -7.4, "upper_mark_eV": -4.2}}, "shares_within_0.3_eV_of_the_valence_band_top_percent": {"O 2p": 98, "Cr 3d": 1, "Sc 3d": 1, "the rest": 1}, "shares_within_0.3_eV_of_the_conduction_band_bottom_percent": {"Cr 3d": 53, "O 2p": 37, "Sc 3d": 4, "the rest": 6}, "shares_of_the_highest_filled_state_percent": {"O 2p": 99, "Sc 3d": 1, "the rest": 1}, "shares_of_the_lowest_empty_state_percent": {"Cr 3d": 52, "O 2p": 32, "Sc 3d": 11, "the rest": 5}}, "structure": {"cell": {"a": 14.386, "b": 5.525, "c": 10.844, "beta": 111.59}, "sites": [["Na", "4e", 0, 0.6955, 0.25], ["Sc", "4c", 0.25, 0.25, 0], ["Cr", "8f", 0.0898, 0.2339, 0.4537], ["O", "8f", 0.0258, 0.2855, 0.1315], ["O", "8f", 0.1081, 0.2319, 0.6095], ["O", "8f", 0.1234, 0.0354, 0.9111], ["O", "8f", 0.1571, 0.4554, 0.4219], ["O", "8f", 0.22, 0.2677, 0.1765], ["H", "8f", 0.1525, 0.2743, 0.1786], ["H", "8f", 0.2283, 0.2236, 0.7344]], "relaxed_in": "r²SCAN", "starting_structure": "a calculated one from the Open Quantum Materials Database"}, "ground_state": {"method": "r²SCAN", "program": "our DFT code", "energy_above_hull_meV_per_atom": 0, "magnetic_order": "none"}, "run_times": {"this_property": ["Our DFT code, r²SCAN single point with density of states (36 atoms, 75 k-points, 726-point k-mesh for the density of states): 1.9 min on 16 vCPUs (Intel Xeon)."]}}